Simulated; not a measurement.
{"material": "P4₂/nmc HfO₂(100), distorted by relaxation, on Fm-3m Ag(110)", "what": "A dielectric film's permittivity, and the inverse capacitance of its ideal interface, calculated in r²SCAN+rVV10", "check_against_measurements": "The interface capacitance from this method failed its check against measurements, so it is only an ideal, abrupt interface's and shouldn't be taken for a real device's. On six measured capacitors it did worse than guessing, being about 60 m²/F too low for two of amorphous Al₂O₃, for which sapphire stood in, and from 7 too low to 9 too high for the others. The permittivities were far better than guessing, but also missed the bars that were set beforehand: the static one through a few crystals with soft modes, and the electronic one narrowly.", "cell": {"method": "Both lattices are from r²SCAN+rVV10 in VASP, and the electrode is strained to fit the film. This is the pair's smallest fit, whose faces needn't be those that would grow. The learned potential PET-MAD, with D3's dispersion, relaxed 32 placings and chose the endings and how the two lie. r²SCAN+rVV10 in our DFT code then relaxed the stack to 0.01 eV/Å, within any symmetry that it nearly had, and with the electrode's last 3 Å held where that potential left it. The DFT runs have no spin. It wasn't searched for unstable modes, and nothing tests whether the two would react.", "film": {"bulk_lattice_lengths_A": [3.564, 3.564, 5.152], "atoms": 78, "thickness_between_outer_atoms_A": 21.8, "plane_at_the_interface_before_relaxing": "2 Hf and 4 O"}, "electrode": {"bulk_lattice_lengths_A": [4.083, 4.083, 4.083], "atoms": 21, "thickness_between_outer_atoms_A": 8.4, "plane_at_the_interface_before_relaxing": "3 Ag", "strain_in_the_plane": "+3.0% and +0.8%"}, "shortest_distance_across": "2.50 Å, from the electrode's Ag to the film's O"}, "warnings": ["Some of these results are doubtful; see the notes after them."], "definitions": "The permittivity is along the film's normal. For a film of thickness t, 1/C per area is t/(ε ε₀) plus this one interface's inverse capacitance, and a capacitor's other interface adds its own. t counts from where the film would begin if all its atoms had the density of its middle, and each Å by which that plane is moved into the film adds 11.29/ε m²/F. A negative value only means that the film acts thinner than t. The added oxide thickness is the same quantity in Å of SiO₂. The electrode's imperfect screening is included. A small part of that, the Fermi level's rise within its bands, was worked out from its levels outside the program. Here t counts from 1.55 Å above the electrode's highest atom. Our DFT code's own output counts t from the input's dielectric_boundary, midway between the two sides, and lacks that small part, so it prints another value.", "with_relaxed_ions": {"method": "r²SCAN+rVV10, on 5×4 k-points with 0.15 eV of Gaussian smearing. A charged sheet over the film draws in 3×10¹² electrons per cm², and the values come from a straight line through the potential's change in the film. The ions relax in its field, at 0 K, with the film free along its normal and in shear but clamped in its plane. Constant forces cancel those that the first relaxation left.", "program": "Our DFT code (PAW, 500 eV)", "known_error": "The permittivity was a median of 4% from measurements at room temperature, on 39 crystals, but four of the five measured above 30 came out 18 to 110% too high. The inverse capacitance failed its check, and in trials on about 40 stacks a thicker film, a tighter relaxation or an electrode's finer k-mesh moved it by up to 0.8 m²/F, but for one that then fell into another structure.", "warnings": ["Some of these results are doubtful; see the notes after them."], "why_null": "The film is too thin or uneven for one permittivity, which varies by 71% in its middle. The inverse capacitance's own estimated error is 1.4 m²/F.", "errors_from_the_lines_bend_and_any_leak_alone": {"permittivity": 50.0, "inverse_capacitance_m2_per_F": 1.0}, "static_permittivity": null, "inverse_interface_capacitance_m2_per_F": null, "added_oxide_thickness_A": null, "notes_on_the_results": {"warnings": ["The gate stack's results may be inaccurate because the permittivity varies by 71.0% near the middle of the film. Use a thicker film of one material.", "So high a permittivity rests on a soft mode, and is very sensitive to the lattice and the temperature."]}}, "with_frozen_ions": {"method": "r²SCAN+rVV10, on 5×4 k-points with 0.15 eV of Gaussian smearing. A charged sheet over the film draws in 3×10¹² electrons per cm², and the values come from a straight line through the potential's change in the film. The ions are frozen.", "program": "Our DFT code (PAW, 500 eV)", "known_error": "The permittivity was 5% too high on average, against 36 measured crystals. This inverse capacitance wasn't compared with measurements. A k-mesh twice as fine moved it by up to 0.3 m²/F on ten electrodes. VASP repeated it within 0.5 on five of the six stacks that had a value in both codes.", "errors_from_the_lines_bend_and_any_leak_alone": {"permittivity": 0.05, "inverse_capacitance_m2_per_F": 0.3}, "electronic_permittivity": 4.89, "inverse_interface_capacitance_m2_per_F": 2.7, "added_oxide_thickness_A": 0.9}, "bulk_crystal": {"method": "The dielectric response of the film's bulk crystal in r²SCAN+rVV10, along the film's normal, at 0 K and in a fixed cell", "program": "our DFT code", "known_error": "Against measurements, the electronic value was 5% too high on average (41 crystals). The static one was a median of 5% off (43), but up to 60% too high where a mode is soft, and over three times too high in rutile.", "warnings": ["Some of these results are doubtful; see the notes after them."], "pressure_at_this_lattice_GPa": 1.3, "static_permittivity": 89.9, "electronic_permittivity": 4.92, "notes_on_the_results": {"warnings": ["The static dielectric tensor may be off by 0.2% because a polar mode is soft. Rerun with .accuracy('high') and without any SCF tolerance, then compare the two tensors."]}}, "structure": {"about": "As relaxed above. The first 78 atoms are the film's.", "cell_in_the_plane_A": [[0.0, 5.152], [-7.128, 0.0]], "symbols": "Hf O O Hf O O Hf O O Hf O O Hf O O Hf O O Hf O O Hf O O Hf O O Hf O O Hf O O Hf O O Hf O O Hf O O Hf O O Hf O O Hf O O Hf O O Hf O O Hf O O Hf O O Hf O O Hf O O Hf O O Hf O O Hf O O Ag Ag Ag Ag Ag Ag Ag Ag Ag Ag Ag Ag Ag Ag Ag Ag Ag Ag Ag Ag Ag", "positions_A": "-4.01 1.47 38.06; -2.23 0.33 38.43; -2.23 2.76 38.36; -2.23 4.11 36.86; -4.01 0.09 36.60; -4.01 2.73 36.50; -4.01 2.16 34.48; -2.23 1.16 34.59; -2.23 3.69 34.75; -2.23 -0.33 33.02; -4.01 0.74 32.84; -4.01 3.35 32.86; -4.01 2.43 30.98; -2.23 1.43 31.01; -2.23 4.00 31.09; -2.23 -0.10 29.32; -4.01 0.94 29.26; -4.01 3.53 29.28; -4.01 2.50 27.48; -2.23 1.48 27.48; -2.23 4.06 27.49; -2.23 -0.09 25.67; -4.01 0.95 25.71; -4.01 3.54 25.70; -4.01 2.44 23.98; -2.23 1.45 23.96; -2.23 4.02 23.89; -2.23 -0.27 21.99; -4.01 0.79 22.15; -4.01 3.40 22.12; -4.01 2.23 20.49; -2.23 1.23 20.39; -2.23 3.76 20.24; -2.23 4.25 18.18; -4.02 0.22 18.40; -4.04 2.86 18.49; -4.02 1.61 16.90; -2.24 0.48 16.59; -2.22 2.91 16.68; -0.45 1.47 38.06; -5.79 0.33 38.43; -5.79 2.76 38.36; -5.79 4.11 36.86; -7.58 0.09 36.60; -0.45 2.73 36.50; -7.58 2.16 34.48; -5.79 1.16 34.59; -5.79 3.69 34.75; -5.79 -0.33 33.02; -0.45 0.74 32.84; -0.45 3.35 32.86; -0.45 2.43 30.98; -5.79 1.43 31.01; -5.79 4.00 31.09; -5.79 -0.10 29.32; -0.45 0.94 29.26; -0.45 3.53 29.27; -0.45 2.50 27.48; -5.79 1.48 27.49; -5.79 4.06 27.49; -5.79 -0.09 25.67; -0.45 0.95 25.71; -0.45 3.54 25.70; -0.45 2.45 23.98; -5.79 1.44 23.95; -5.80 4.01 23.89; -5.79 -0.26 22.00; -0.45 0.79 22.14; -0.45 3.40 22.12; -7.58 2.23 20.49; -5.80 1.23 20.40; -5.80 3.77 20.26; -5.80 4.25 18.18; -0.46 0.24 18.40; -7.55 2.87 18.49; -0.45 1.63 16.89; -5.81 0.47 16.59; -5.79 2.93 16.61; -7.08 4.91 6.00; -7.08 2.33 7.27; -7.08 4.91 8.77; -7.07 2.33 10.17; -7.07 4.90 11.59; -7.08 2.33 13.06; -7.04 4.92 14.36; -2.33 1.47 6.00; -2.32 4.05 7.27; -2.32 1.48 8.77; -2.32 4.05 10.15; -2.32 1.47 11.55; -2.31 4.04 13.04; -2.31 1.47 14.30; -4.70 3.19 6.00; -4.70 0.61 7.27; -4.70 3.19 8.77; -4.70 0.62 10.16; -4.70 3.21 11.59; -4.68 0.64 13.05; -4.70 3.20 14.35"}, "notes_on_the_results": {"warnings": ["In the film's middle, bonds have changed by 0.06 Å rms and the spacing by +0.4%. So it is no longer quite the named crystal."]}, "run_times": ["structure search with the learned potential PET-MAD and D3 (99 atoms): 257 s on 16 vCPUs (AMD EPYC).", "r²SCAN+rVV10 relaxation of the stack in our DFT code (99 atoms): 1,112 s on 16 vCPUs (AMD EPYC).", "r²SCAN+rVV10 gating of the stack with frozen ions in our DFT code (99 atoms): 788 s on 16 vCPUs (AMD EPYC).", "r²SCAN+rVV10 gating of the stack with relaxed ions in our DFT code (99 atoms): 2,909 s on 32 vCPUs (AMD EPYC).", "r²SCAN+rVV10 dielectric response of the bulk crystal in our DFT code (6 atoms): 34 s on 16 vCPUs (AMD EPYC)."]}